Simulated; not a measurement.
{"formula": "Cd4ZnSe5", "space_group": "R3m", "property": "phonon spectrum", "method": {"name": "harmonic phonons by finite displacements in r²SCAN+rVV10", "program": "The DFT code for the forces and phonopy 4.13 for the dynamical matrices, with our own scripts for the force constants, their interpolation and the sums", "known_error": "In our tests of r²SCAN on insulators without moments, the highest optical frequency at Γ, without any longitudinal shift, was typically 1.3% from the measured one (91 crystals) and the entropy at 298 K 1.2% (62), with nine in ten within about 6 and 4%, but one soft polar mode was 30% too low. Those tests had phonopy's usual interpolation, and not this one, which hasn't been tested against measurement. It's least sure for the softest sound waves, which it can make too stiff or too soft, and so for the displacements, above all in layers, chains or molecules."}, "notes": ["The force constants are from frozen waves at 4 distinct wavevectors, on a superlattice that is at least 8 Å across.", "The LO–TO splitting is from Born charges and ε∞ found by perturbation theory with r²SCAN.", "The optical frequencies at Γ are without the shift of the longitudinal modes.", "On a superlattice under 10 Å across the displacements may be off by 5% or more, since it has few of the long waves on which they rest.", "The sums over the modes are given whether or not the crystal survives to each temperature, and leave out anharmonicity and thermal expansion.", "An instability between the calculated wavevectors could be missed, as could a weak one to a uniform strain.", "The Debye temperature is that of a Debye spectrum with the same mean frequency, and can lie far from the usual one, which rests on the sound waves.", "Wavevectors q are in the reciprocal axes of the conventional cell."], "caution": "The crystal's structure or ground state is in some doubt; see the notes after the results.", "structure": {"cell": {"a": 4.24, "c": 52.336}, "sites": [["Cd", "3a", 0, 0, 0], ["Cd", "3a", 0, 0, 0.1965], ["Cd", "3a", 0, 0, 0.4018], ["Cd", "3a", 0, 0, 0.5983], ["Zn", "3a", 0, 0, 0.7986], ["Se", "3a", 0, 0, 0.0503], ["Se", "3a", 0, 0, 0.2468], ["Se", "3a", 0, 0, 0.4523], ["Se", "3a", 0, 0, 0.6485], ["Se", "3a", 0, 0, 0.8452]], "relaxed_in": "r²SCAN+rVV10", "starting_structure": "a calculated one from the Alexandria database"}, "values": {"has_imaginary_modes": false, "highest_frequency_cm-1": 232, "optical_frequencies_at_gamma_cm-1": [23, 23, 24, 24, 29, 29, 41, 41, 73, 76, 123, 131, 165, 165, 173, 173, 175, 175, 178, 178, 178, 181, 181, 194, 199, 208, 227], "highest_longitudinal_frequency_at_gamma_cm-1": 232, "frequencies_at_zone_boundary_cm-1": {"q = (0, 0, 3/2)": [13, 13, 15, 15, 28, 28, 29, 29, 38, 39, 41, 41, 102, 108, 136, 165, 165, 173, 173, 175, 175, 178, 178, 181, 181, 193, 201, 206, 212, 232], "q = (1/2, 0, 1/2)": [31, 33, 36, 36, 38, 43, 48, 57, 64, 67, 120, 121, 136, 143, 154, 160, 167, 179, 182, 182, 183, 184, 185, 188, 191, 193, 196, 197, 201, 208], "q = (0, 1/2, 1)": [32, 34, 36, 38, 39, 41, 45, 56, 64, 67, 120, 125, 132, 142, 156, 160, 167, 179, 181, 182, 184, 185, 185, 188, 191, 194, 195, 197, 201, 208]}, "dispersion_cm-1": {"(ζ, 0, 0)": {"ζ = 0": [0, 0, 0, 23, 23, 24, 24, 29, 29, 41, 41, 73, 76, 123, 131, 165, 168, 173, 175, 175, 178, 178, 178, 180, 181, 194, 199, 208, 211, 227], "ζ = 3/4*": [25, 29, 30, 36, 36, 37, 43, 56, 61, 70, 83, 97, 110, 116, 136, 162, 173, 178, 179, 180, 182, 183, 184, 186, 187, 193, 195, 199, 205, 215], "ζ = 3/2": [32, 34, 36, 38, 39, 41, 45, 56, 64, 67, 120, 125, 132, 142, 156, 160, 167, 179, 181, 182, 184, 185, 185, 188, 191, 194, 195, 197, 201, 208]}, "(ζ, ζ, 0)": {"ζ = 0": [0, 0, 0, 23, 23, 24, 24, 29, 29, 41, 41, 73, 76, 123, 131, 165, 168, 173, 175, 175, 178, 178, 178, 180, 181, 194, 199, 208, 211, 227], "ζ = 1/3*": [34, 34, 36, 44, 56, 70, 71, 72, 73, 106, 121, 121, 123, 135, 137, 160, 168, 171, 176, 176, 179, 189, 191, 192, 193, 196, 196, 198, 202, 206], "ζ = 1/2": [32, 34, 36, 38, 39, 41, 45, 56, 64, 67, 120, 125, 132, 142, 156, 160, 167, 179, 181, 182, 184, 185, 185, 188, 191, 194, 195, 197, 201, 208]}, "(0, 0, ζ)": {"ζ = 0": [0, 0, 0, 23, 23, 24, 24, 29, 29, 41, 41, 73, 76, 123, 131, 165, 165, 173, 173, 175, 175, 178, 178, 181, 181, 194, 198, 208, 212, 232], "ζ = 3/4*": [7, 7, 20, 20, 20, 27, 27, 29, 29, 41, 41, 57, 91, 117, 134, 165, 165, 173, 173, 175, 175, 178, 178, 181, 181, 193, 200, 207, 212, 232], "ζ = 3/2": [13, 13, 15, 15, 28, 28, 29, 29, 38, 39, 41, 41, 102, 108, 136, 165, 165, 173, 173, 175, 175, 178, 178, 181, 181, 193, 201, 206, 212, 232]}}, "density_of_states": {"bin_width_cm-1": 20, "percent_of_modes": [1, 14, 12, 7, 2, 5, 7, 2, 14, 29, 7, 0]}, "mean_frequency_cm-1": 129, "mean_frequency_by_element_cm-1": {"Cd": 103, "Zn": 130, "Se": 149}, "debye_temperature_of_the_mean_frequency_K": 247, "widest_gap_cm-1": 0, "zero_point_energy_meV_per_atom": 23.9, "vibrational_free_energy_meV_per_atom": {"50 K": 22, "100 K": 15, "200 K": -12, "298 K": -50, "600 K": -211, "1000 K": -485}, "vibrational_entropy_J_per_K_mol_atoms": {"50 K": 8.1, "100 K": 18.1, "200 K": 32.7, "298 K": 42.0, "600 K": 59.1, "1000 K": 71.8}, "isochoric_heat_capacity_J_per_K_mol_atoms": {"50 K": 10.6, "100 K": 18.3, "200 K": 22.9, "298 K": 24.0, "600 K": 24.7, "1000 K": 24.9}, "isochoric_specific_heat_at_298_K_J_per_g_K": 0.264, "mean_on_site_force_constant_N_per_m": {"Cd": 96, "Zn": 77, "Se": 121}, "rms_displacement_along_one_axis_at_298_K_Å": {"Cd": 0.154, "Zn": 0.132, "Se": 0.132}, "rms_displacement_along_one_axis_at_0_K_Å": {"Cd": 0.048, "Zn": 0.051, "Se": 0.046}, "rms_displacement_by_axis_at_298_K_Å": {"Cd": {"c": 0.156, "perpendicular to c": 0.153}, "Zn": {"c": 0.132, "perpendicular to c": 0.132}, "Se": {"c": 0.132, "perpendicular to c": 0.132}}}, "ground_state": {"method": "r²SCAN+rVV10", "program": "dft", "energy_above_hull_meV_per_atom": 18, "magnetic_order": "none"}, "notes_on_the_results": {"notes": ["For the interpolation, each force constant, apart from the dipoles' part, which is summed by Ewald's method, is shared among its pair's periodic images, with weights that fall as the seventh power of their distance, and the shares are then adjusted to meet Born and Huang's conditions of rotational invariance and zero stress. That leaves the modes at the superlattice's own wavevectors as they were calculated.", "The zone's boundary is listed only where a wave doubles the cell. The softest mode there has 44% of its kinetic energy on Se, 43% on Cd and 13% on Zn, and moves the atoms mostly perpendicular to c.", "The spectrum has no gap wider than 6 cm⁻¹.", "The dispersion's lines are in the reciprocal axes of the conventional cell, and run from Γ up to the wave that doubles the primitive cell. A point with * is interpolated, which is least sure for the lowest branches, and can make a real mode imaginary, or an imaginary one real. At ζ = 0 the longitudinal modes have their shift for that direction. On a superlattice under 10 Å across, a low mode with * can be off by half or more, as one was in our test of HfVGe.", "The remaining notes are on the crystal's structure and ground state.", "At its size, the gap in r²SCAN+rVV10 is typically 20 to 40% too narrow, by our tests, and can be under half the real one."]}, "run_times": {"this_property": ["r²SCAN+rVV10 single point (10 atoms, 128 k-points): 25 s on 4 vCPUs (AMD EPYC).", "r²SCAN+rVV10 single point, 70 runs: from 13 s (10 atoms, 128 k-points) to 84 s (20 atoms, 64 k-points) on 16 vCPUs, summing to 35 min.", "r²SCAN DFPT permittivity and Born charges with their ground state (10 atoms, 100 k-points, 675-point k-mesh for the density and further k-points of its own for the field's response): 94 s on 16 vCPUs (AMD EPYC).", "phonopy, phonon spectrum and thermal properties from given force constants (10 atoms): 3 s on 4 vCPUs (Intel Xeon).", "phonopy, phonon spectrum and thermal properties from given force constants (10 atoms): 9 s on 1 vCPU (Intel Xeon).", "phonopy, phonon density of states from given force constants (10 atoms): 3 s on 1 vCPU (Intel Xeon).", "phonopy, phonon dispersion from given force constants (10 atoms): 1 s on 1 vCPU (Intel Xeon).", "Together these used 9.8 vCPU-hours."]}}